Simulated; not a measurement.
{"formula": "Sc2Pt2GeSi3", "space_group": "Cm", "property": "band gap", "method": {"name": "HSE06, without phonons or spin–orbit coupling", "program": "dft", "known_error": "In our tests HSE06 closed several narrow gaps, of up to 0.3 eV, and an optical one of 0.75 eV. A zero can also be false where the real crystal has a lower symmetry."}, "values": {"band_gap_eV": 0.0, "band_gap_with_spin_orbit_eV": null}, "structure": {"cell": {"a": 10.311, "b": 4.011, "c": 6.37, "beta": 97.27}, "sites": [["Sc", "2a", 0, 0, 0], ["Sc", "2a", 0.179, 0, 0.5021], ["Pt", "2a", 0.2678, 0, 0.02], ["Pt", "2a", 0.8944, 0, 0.4996], ["Ge", "2a", 0.5134, 0, 0.6985], ["Si", "2a", 0.4723, 0, 0.2972], ["Si", "2a", 0.7059, 0, 0.2088], ["Si", "2a", 0.7514, 0, 0.7936]], "relaxed_in": "r²SCAN", "starting_structure": "a calculated one from the Open Quantum Materials Database"}, "ground_state": {"method": "r²SCAN", "program": "dft", "energy_above_hull_meV_per_atom": 124, "band_gap_eV": 0.0, "band_gap_with_spin_orbit_eV": 0.0, "magnetic_order": "none"}, "notes_on_the_results": {"notes": ["HSE06 with spin–orbit coupling wasn't run, since so plain a metal would have no gap with it either."]}, "run_times": {"this_property": ["HSE06 single point with band energies (8 atoms, 144 k-points, bands at 9 k-points): 23 s on 16 vCPUs (AMD EPYC)."]}}